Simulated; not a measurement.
{"formula": "Sr7GeN6", "space_group": "Pbcn", "property": "point defect", "of": {"defect": "O on N's site", "site": ["N", "8d", 0.1661, 0.0945, 0.9975]}, "method": {"name": "r²SCAN supercell at one k-point, searched from several starting structures in PBEsol, relaxed in VASP, given its energies by single points in our DFT code, corrected for its size, and set against HSE06's band edges", "program": "VASP 6.6.1 for the supercells' structures, with our DFT code for their energies, our DFT code for the band edges and the permittivity, and pydefect 0.10.1 for the correction", "known_error": "Twenty donors' levels were 0.15 eV from measured ones on average, but the seven deeper than 0.1 eV were 0.4 off and the worst 1.4; formation energies were 0.5 eV off for Schottky and Frenkel pairs, nearly all in halides, and a like calculation of neutral oxygen vacancies was 0.8 eV off. All those tests but the oxygen vacancies' had VASP's energies for the supercells, and not our DFT code's. The cells weren't relaxed again in our DFT code, which would usually change the energies only slightly."}, "notes": ["Charges from +1 to −1 were calculated, in a supercell of 112 atoms whose images lie 13.1 Å apart. There, at one mean-value k-point, away from Γ, VASP relaxed twelve defect structures with PBEsol, and then, with r²SCAN, the best at each charge that the defect held. A relaxation stops, often at its first step in the second functional, once it is predicted to gain under 4 meV more in the first or 8 meV in the second, and that gain is counted. One that runs out of steps may have up to 50 meV left. The size correction (after Kumagai and Oba) uses a static permittivity of 17 to 20 by axis. Of three sites it is on the one that is lowest at a charge of +1, by 0.59 and 0.62 eV in PBEsol. Its other charges were started only there, and on another site its levels may differ.", "Aligned by the mean electrostatic potential, HSE06's valence-band top lies 0.53 eV below r²SCAN's, and its conduction-band bottom 0.03 eV below r²SCAN's, whose gap is 1.65 eV with the supercell's settings. Unless it is said below, a deep level stays put while those edges move, so its depth changes by that edge's shift.", "Only the nearest neighbours are listed, so longer bonds may be left out.", "The remaining notes are on the crystal's structure and ground state.", "The gap in r²SCAN is typically 20 to 30% too narrow, by our tests."], "caution": "Some of these results are doubtful; see the notes after them.", "structure": {"cell": {"a": 11.555, "b": 6.565, "c": 13.832}, "sites": [["Sr", "4c", 0, 0.0624, 0.25], ["Sr", "8d", 0.0383, 0.2367, 0.5211], ["Sr", "8d", 0.205, 0.3914, 0.1228], ["Sr", "8d", 0.2253, 0.3555, 0.8741], ["Ge", "4c", 0, 0.5725, 0.25], ["N", "8d", 0.0448, 0.4043, 0.3559], ["N", "8d", 0.1264, 0.2572, 0.7091], ["N", "8d", 0.1661, 0.0945, 0.9975]], "relaxed_in": "r²SCAN", "starting_structure": "a measured one from the Crystallography Open Database"}, "values": {"host_band_gap_eV": 2.15, "stable_charges": [1, 0], "further_charges_may_be_stable": true, "transition_levels": [{"charges": "+1/0", "above_valence_band_eV": 2.14, "below_conduction_band_eV": 0.01, "kind": "shallow donor"}], "formation_energy_with_fermi_level_at_valence_band_top_eV": {"+1": -1.08, "0": 1.06}, "formation_energy_with_fermi_level_in_mid_gap_eV": 0.0, "growth_for_these_energies": {"chemical_potentials_from_elements_at_0_K_eV": {"O": -5.41, "N": -0.97}, "in_equilibrium_with": ["solid Sr₂N from the Materials Project", "solid SrO from the Materials Project", "solid Sr₃GeN₃ from OQMD"]}}, "ground_state": {"method": "r²SCAN", "program": "our DFT code", "energy_above_hull_meV_per_atom": 0, "magnetic_order": "none"}, "notes_on_the_results": {"notes": ["The formation energies and levels are from single points in our DFT code with r²SCAN, at the same k-point, on the structures that VASP relaxed: the perfect cell's and the defect's at a charge of +1. The elements' energies are our DFT code's too, as the chemical potentials are. The structures, the spins, the orbitals that decide which states count and the band masses are VASP's. So are r²SCAN's own gap and band edges above.", "The level (+1/0) is shallow: no deeper state of its electron was found by a search that began in PBEsol, and a hydrogen-like model with a calculated band mass of 0.31 free-electron masses binds it by roughly 0.012 eV.", "At a charge of +1, it has 6 Sr at 2.51 to 2.71 Å, where N had 6 Sr at 2.51 to 2.65 Å.", "By these energies the crystal can't form from N₂ at 1000 K and 1 bar (−1.03 eV for N), so the growth that needs the least of that gas is taken, whether or not it is the best.", "At a charge of −1 the extra electrons spread widely from each of the search's usual starting structures that settled in PBEsol, whose conduction band lies too low. So four distorted starting structures were relaxed again at a k-point where that band lies 0.57 eV higher. None gave a settled structure with those electrons localised in the gap. A DX centre isn't ruled out.", "With the Fermi level less than 1.08 eV above the valence-band top its energy is below zero, so it would form until it had pushed the Fermi level back."]}, "run_times": {"this_property": ["Our DFT code, r²SCAN single point (56 atoms, 8 k-points): 30 s on 4 vCPUs (AMD EPYC).", "Our DFT code, HSE06 single point with band energies (56 atoms, 6 k-points, bands at 1 k-point): 3.9 min on 32 vCPUs (AMD EPYC).", "Our DFT code, r²SCAN single point with band energies (56 atoms, 45 k-points, bands at 4 k-points): 21 s on 16 vCPUs (AMD EPYC).", "Our DFT code, r²SCAN DFPT Γ-point phonons, permittivity and Born charges with their ground state (56 atoms, 16 k-points, further k-points of its own for the field's response): 6.5 min on 16 vCPUs (AMD EPYC).", "pydefect, finite-size charge corrections, 11 runs: 2 to 3 s each on 4 vCPUs (AMD EPYC), summing to 25 s.", "Our DFT code, r²SCAN single point, 2 runs (112 atoms, 1 k-point): 59 s (charged cell) and 71 s on 4 vCPUs (Intel Xeon).", "Its runs, timed or not, include those on the perfect crystal, and any on an element, but not those behind its hull of competing phases."]}}